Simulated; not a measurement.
{"formula": "Cs2Ba2TeO6", "space_group": "C2/m", "property": "spin–orbit splittings at the band edges", "method": {"name": "r²SCAN with spin–orbit coupling", "program": "dft", "known_error": "In our tests on 11 semiconductors with no atom heavier than tellurium, r²SCAN's split-off energies were typically 5% under the measured ones (in Carrier and Wei, arXiv:cond-mat/0403409), while its gaps are usually too narrow, and its spin splittings have had only one test against measurement (Sakano et al., arXiv:1205.3005)."}, "notes": ["The bands, and so the gap, were made self-consistent with spin–orbit coupling, with no atom moved.", "The crystal has an inversion, which with time reversal keeps every level twofold, so no band's spins are split.", "The remaining notes are on the crystal's structure and ground state.", "The gap in r²SCAN is typically 20 to 30% too narrow, by our tests."], "structure": {"cell": {"a": 6.576, "b": 10.929, "c": 7.113, "beta": 105.16}, "sites": [["Cs", "4g", 0, 0.1673, 0], ["Ba", "4h", 0, 0.338, 0.5], ["Te", "2c", 0, 0, 0.5], ["O", "4i", 0.1918, 0, 0.3294], ["O", "8j", 0.1729, 0.1291, 0.6559]], "relaxed_in": "r²SCAN", "starting_structure": "a calculated one from the Alexandria database"}, "values": {"r²SCAN_gap_without_the_coupling_eV": 2.7, "r²SCAN_gap_with_the_coupling_eV": 2.7, "valence_top_at": "Γ", "conduction_bottom_at": "Γ", "valence_spin_splitting_meV": 0, "valence_spin_splitting_coefficient_α_eV_Å": 0, "conduction_spin_splitting_meV": 0, "conduction_spin_splitting_coefficient_α_eV_Å": 0}, "ground_state": {"method": "r²SCAN", "program": "dft", "energy_above_hull_meV_per_atom": 69, "magnetic_order": "none"}, "notes_on_the_results": {"notes": ["Without the coupling, neither edge is a threefold level that lies clear of the other bands, so no split-off energy is given."]}, "run_times": {"this_property": ["r²SCAN+SOC single point with band energies (11 atoms, 45 k-points, with a search for the band edges over many further k-points): 18 s on 16 vCPUs (Intel Xeon)."]}}